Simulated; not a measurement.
{"formula": "ScHfPt4Ge2", "space_group": "Amm2", "property": "electric field gradients and quadrupole couplings", "method": {"name": "r²SCAN", "program": "dft", "known_error": "These runs use's own PAW data, which differ from the ground state's."}, "notes": ["The gradients are for atoms at rest. Vzz is the tensor's principal value of largest size. A coupling is the size of eQVzz/h, for the isotope's tabulated quadrupole moment Q (Stone, IAEA, INDC(NDS)-0833, 2021). A site's number counts its element's sites in the structure's order.", "Spin–orbit coupling is left out, which can move the gradients at and beside Hf and Pt. In our tests it moved some heavy elements' by next to nothing, and Bi's in Bi₂Se₃ by over half."], "caution": "Some of these results are doubtful; see the notes after them.", "values": {"sites": {"Sc": {"Vzz_1e21_V_per_m2": 1.95, "asymmetry": 0.55, "isotope": "45Sc", "quadrupole_coupling_size_MHz": 10.4, "highest_NQR_line_MHz": 2.15}, "Hf": {"Vzz_1e21_V_per_m2": 11.2, "asymmetry": 0.4, "isotope": "177Hf", "quadrupole_coupling_size_MHz": 913, "highest_NQR_line_MHz": 193}, "Pt1": {"Vzz_1e21_V_per_m2": 12.2, "asymmetry": 0.99}, "Pt2": {"Vzz_1e21_V_per_m2": 12.5, "asymmetry": 0.71, "Vzz_axis": "along b"}, "Ge1": {"Vzz_1e21_V_per_m2": -2.98, "asymmetry": 0.05, "isotope": "73Ge", "quadrupole_coupling_size_MHz": 14.1, "highest_NQR_line_MHz": 2.35}, "Ge2": {"Vzz_1e21_V_per_m2": -2.37, "asymmetry": 0.87, "isotope": "73Ge", "quadrupole_coupling_size_MHz": 11.3, "highest_NQR_line_MHz": 1.76}}}, "structure": {"cell": {"a": 7.029, "b": 3.756, "c": 10.093}, "sites": [["Sc", "2a", 0, 0, 0], ["Hf", "2b", 0.5, 0, 0.0887], ["Pt", "4c", 0.202, 0, 0.676], ["Pt", "4c", 0.3007, 0, 0.4135], ["Ge", "2a", 0, 0, 0.2822], ["Ge", "2b", 0.5, 0, 0.8077]], "relaxed_in": "r²SCAN", "starting_structure": "a calculated one from the Open Quantum Materials Database"}, "ground_state": {"method": "r²SCAN", "program": "dft", "energy_above_hull_meV_per_atom": 49, "magnetic_order": "none"}, "notes_on_the_results": {"notes": ["By Löwdin's projections in the DFT code, Pt1's d orbitals hold 8.97 electrons, and dxy + dx²−y² − (dxz + dyz)/2 − dz² is −0.05, with z along the axis of Vzz; Pt2's d orbitals hold 8.97 electrons, and dxy + dx²−y² − (dxz + dyz)/2 − dz² is −0.05, with z along the axis of Vzz. These counts move charge from anions to cations, so they compare only between sites with like neighbours, and to about 0.03 electron. A positive imbalance makes Vzz more positive, but uneven p orbitals, which aren't counted, often outweigh it.", "The gradient at Pt1 and Pt2 is what is left of large parts that cancel.", "At Sc, Hf, Ge1 and Ge2, a coarser mesh of k-points may change the gradient by up to a quarter, or by 0.04 × 10²¹ V/m² where it is small.", "We haven't compared a gradient at Pt1 and Pt2 with measurement, so the known error doesn't cover it.", "Where the asymmetry is near 1, Vzz's sign and axis say little."]}, "run_times": {"this_property": ["r²SCAN single point with electric field gradients (8 atoms, 2,916 k-points): 4.5 min on 4 vCPUs (Intel Xeon).", "r²SCAN single point with electric field gradients on a coarser k-mesh as a check (8 atoms, 1,470 k-points): 3.0 min on 4 vCPUs (Intel Xeon).", "r²SCAN single point (8 atoms, 750 k-points): 85 s on 4 vCPUs (AMD EPYC).", "Together these used 36 vCPU-minutes."]}}